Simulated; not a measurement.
{"material": "amorphous SiO₂/largely crystalline HfO₂ with an oxide layer of Ce", "family": "dipole layers between amorphous silica and largely crystalline hafnia", "design": {"dopant": "Ce", "codopant": null, "share": 50}, "added_cations_1e14_per_cm2": {"Ce": 7.26}, "method": "Learned potentials made this structure. NEP89 quenched the two films, and PET-MAD relaxed them, and then, with every mass set to 25 u, melted the middle of the stack at 5000 K, held it at 3200 K for 4.5 ps, cooled it to 1400 K in 9 ps and then to 100 K, and relaxed it. r²SCAN at 500 eV (PAW, Γ point, dipole correction) then relaxed it for up to 12 steps, towards 0.12 eV/Å. Atoms tagged 0 stayed where the potentials put them, and those tagged 2 moved as one body. The undoped stacks' and crystalline oxides' values were calculated beforehand in the DFT code, with the same PAW files. A threshold shift is the vacuum step of a blank, which is the same stack with a layer of HfO₂, less this stack's.", "check_against_measurements": "This method missed its check: for six elements, differences between mean shifts were 0.32 V off, where 0.25 was allowed and predicting no change gives 0.44. That supports a large change's direction, and not its size. The other quantities are unchecked. No measured shift was compared for Ce.", "limits": "There is no silicon channel, gate metal or fixed charge, and the layer was put at the interface by hand. The potentials have no explicit long-range electrostatics. PET-MAD's energies favour large dipoles more than r²SCAN's do, so it probably exaggerates differences between layers. The slab's free faces can set its gap. The melt's height is fixed by an assumed volume for each oxide, which the added thickness mostly repeats.", "note": "This is one small glass. Its step scatters from glass to glass by 0.6 to 1.2 V, depending on the layer, so only the mean of many is a prediction. A state's shares are as the DFT code divides it among the atoms, and another division would give other shares.", "zero_of_the_shifts": "The blank only adds HfO₂ to HfO₂, which should shift nothing, yet its vacuum step lies 0.26 ± 0.05 V from that of the stack with no layer, for an unknown cause. So the zero of these shifts is unsure by about that much, and those from the blank were mostly more negative than the measured ones.", "threshold_shift_of_all_cells_V": {"mean": -0.481, "standard_error": 0.057, "cells": 124, "mean_from_the_stack_with_no_layer": -0.22}, "r2SCAN": {"vacuum_step_hafnia_less_silica_eV": -1.039, "slab_gap_eV": 1.23, "highest_filled_state_shares": {"Si": 0.0, "O": 0.93, "Hf": 0.05, "Ce": 0.01}, "lowest_empty_state_shares": {"Si": 0.0, "O": 0.03, "Hf": 0.0, "Ce": 0.97}, "threshold_shift_V": -0.441, "largest_force_left_eV_per_angstrom": 0.118, "dopants": {"Ce": {"effective_coordination_number": 4.95, "oxygen_bond_angstrom": 2.244, "share_of_its_oxygens_on_Si": 0.28, "share_of_its_oxygens_on_Hf": 0.69}}, "Si_O_Si_bridges": 45, "oxygens_on_one_Si": 7, "O_O_bonds": 0}, "structure_from_the_learned_potentials": {"cell_angstrom": [10.5, 10.5, 30.0], "elements": "Si O Si O O O O O O Si O O Si O O O Si O O O Si O O O Si O O O O O Si O Si Si Si Si Si Si O O O O O Si Si O O O Si O O Si O Si Si O O Si O Si O O O O Si O O O O O Si O O Hf O O O O O O O O Hf Hf O Hf O O Hf O O O O O O O O O Hf Hf Hf Hf Hf Hf Hf O Hf O O O O O Hf Hf Hf Hf O O O Hf O O O Hf O O O Hf O O O O O Hf Hf O O O O Hf O Hf O O O Ce O Ce O O O O O Ce Ce Ce Ce O O Ce O O Ce O O O O O", "tags": "001010011000010001111111000001010000111000110110110101100110010001101110211221221112112121212112221212111221111211212211222211222212122112121221111111111111111111111111", "positions_angstrom": [[4.132, 8.754, 6.16], [2.688, 8.373, 5.458], [8.998, 10.426, 12.637], [7.721, 10.191, 6.521], [8.279, 9.525, 11.484], [3.812, 10.216, 6.767], [1.936, 1.716, 6.278], [4.179, 0.566, 10.96], [3.519, 9.022, 12.28], [5.612, 3.394, 6.871], [0.353, 2.418, 8.368], [10.269, 0.332, 6.874], [8.254, 7.881, 8.695], [9.419, 2.861, 10.514], [8.756, 3.938, 8.13], [3.432, 5.638, 8.578], [9.342, 2.672, 8.961], [3.908, 2.961, 10.267], [1.453, 6.468, 13.268], [6.54, 2.518, 10.924], [4.299, 8.14, 11.168], [5.402, 4.761, 11.032], [2.803, 0.761, 13.263], [1.591, 6.487, 10.418], [0.407, 1.832, 6.829], [3.043, 1.366, 8.547], [9.001, 9.326, 8.678], [4.945, 4.82, 6.448], [0.233, 7.231, 5.779], [10.488, 5.085, 11.625], [9.237, 6.753, 6.218], [3.55, 8.017, 9.765], [8.638, 3.799, 6.503], [2.546, 6.866, 9.203], [3.883, 5.871, 7.023], [1.753, 7.31, 6.305], [1.482, 5.712, 11.849], [7.195, 2.566, 12.432], [1.785, 1.564, 11.089], [9.83, 2.774, 6.002], [2.514, 5.866, 6.128], [5.71, 3.415, 8.476], [0.363, 2.845, 12.72], [1.208, 1.323, 12.719], [7.04, 8.724, 6.302], [4.793, 5.124, 13.74], [3.915, 0.524, 15.986], [8.46, 1.379, 8.483], [5.433, 3.405, 10.1], [0.064, 0.18, 12.354], [4.424, 7.41, 7.048], [7.299, 8.242, 11.373], [5.634, 8.903, 5.497], [4.314, 5.186, 12.187], [9.796, 3.669, 11.836], [9.16, 6.843, 7.841], [8.917, 5.226, 5.79], [3.126, 1.56, 10.185], [7.959, 7.339, 10.181], [3.354, 1.25, 6.979], [6.888, 8.104, 7.823], [4.008, 5.189, 16.78], [7.098, 3.296, 6.206], [4.581, 2.198, 6.467], [8.854, 0.055, 7.633], [0.904, 1.414, 14.476], [5.807, 8.636, 10.878], [1.863, 7.658, 7.925], [7.126, 7.546, 12.831], [4.224, 6.775, 11.994], [4.083, 0.028, 12.504], [8.114, 7.74, 5.555], [9.096, 1.542, 24.488], [4.288, 10.003, 20.378], [1.425, 8.85, 14.541], [6.287, 1.539, 24.538], [9.096, 5.044, 24.486], [8.096, 8.579, 20.896], [1.357, 3.29, 22.726], [3.852, 8.54, 24.489], [2.652, 8.571, 20.916], [2.738, 5.009, 20.974], [9.092, 3.518, 20.358], [10.391, 10.289, 24.115], [3.175, 9.968, 18.722], [1.545, 1.513, 18.961], [3.847, 1.547, 24.484], [2.795, 3.436, 14.918], [7.724, 1.541, 23.015], [8.124, 1.45, 20.814], [3.888, 6.79, 22.529], [5.166, 1.702, 20.264], [9.102, 8.542, 24.489], [1.537, 6.014, 15.97], [1.218, 0.34, 17.263], [3.844, 5.044, 24.49], [6.286, 5.04, 24.539], [3.882, 3.297, 22.529], [6.682, 9.121, 14.456], [5.141, 6.791, 24.115], [3.647, 6.843, 20.424], [2.475, 5.042, 23.013], [3.861, 3.311, 20.415], [9.077, 6.662, 20.367], [4.604, 9.412, 17.073], [6.607, 3.291, 22.726], [10.394, 6.791, 24.11], [6.588, 9.92, 16.259], [8.427, 10.398, 18.605], [4.846, 5.094, 19.651], [10.309, 8.351, 16.906], [9.133, 3.29, 22.532], [2.04, 0.056, 15.473], [2.281, 5.087, 17.724], [7.724, 5.041, 23.015], [1.306, 8.806, 18.394], [9.136, 10.289, 22.531], [1.037, 5.041, 24.536], [2.322, 6.865, 18.774], [9.313, 10.135, 20.377], [1.036, 1.54, 24.542], [6.293, 8.542, 24.54], [6.61, 10.29, 22.723], [5.136, 3.291, 24.113], [6.658, 4.774, 15.879], [5.485, 10.414, 13.304], [6.612, 6.792, 22.728], [5.144, 10.289, 24.113], [1.36, 10.291, 22.727], [3.886, 10.288, 22.532], [10.175, 8.148, 19.498], [9.136, 6.792, 22.529], [2.764, 3.263, 18.715], [2.479, 8.542, 23.015], [2.473, 1.541, 23.016], [7.693, 3.486, 18.874], [5.557, 2.846, 17.364], [1.363, 6.793, 22.721], [4.88, 8.252, 15.049], [10.387, 3.29, 24.115], [9.456, 5.434, 14.609], [7.728, 8.541, 23.016], [1.043, 8.539, 24.538], [5.094, 8.205, 20.374], [5.742, 7.614, 17.596], [10.188, 7.66, 14.987], [2.768, 4.682, 11.943], [0.749, 3.834, 15.043], [5.687, 10.129, 18.724], [8.715, 9.625, 14.022], [7.802, 7.56, 15.433], [6.234, 2.879, 13.667], [0.853, 3.717, 17.028], [4.791, 3.195, 15.439], [7.698, 8.475, 17.731], [6.785, 1.526, 18.801], [6.191, 5.223, 18.021], [8.299, 3.863, 12.511], [2.769, 8.572, 16.648], [3.146, 7.086, 14.853], [2.614, 1.623, 20.794], [0.739, 10.3, 19.765], [7.373, 5.565, 14.168], [7.835, 5.089, 20.986], [10.408, 2.29, 19.515], [8.181, 1.321, 12.654], [7.958, 6.522, 18.634], [10.254, 5.11, 20.008]]}, "structure_after_r2SCAN": {"cell_angstrom": [10.5, 10.5, 30.0], "elements": "Si O Si O O O O O O Si O O Si O O O Si O O O Si O O O Si O O O O O Si O Si Si Si Si Si Si O O O O O Si Si O O O Si O O Si O Si Si O O Si O Si O O O O Si O O O O O Si O O Hf O O O O O O O O Hf Hf O Hf O O Hf O O O O O O O O O Hf Hf Hf Hf Hf Hf Hf O Hf O O O O O Hf Hf Hf Hf O O O Hf O O O Hf O O O Hf O O O O O Hf Hf O O O O Hf O Hf O O O Ce O Ce O O O O O Ce Ce Ce Ce O O Ce O O Ce O O O O O", "tags": "001010011000010001111111000001010000111000110110110101100110010001101110211221221112112121212112221212111221111211212211222211222212122112121221111111111111111111111111", "positions_angstrom": [[4.132, 8.754, 6.16], [2.688, 8.373, 5.458], [8.967, 10.482, 12.592], [7.721, 10.191, 6.521], [8.227, 9.61, 11.431], [3.812, 10.216, 6.767], [1.936, 1.716, 6.278], [4.172, 0.668, 10.922], [3.468, 9.097, 12.17], [5.612, 3.394, 6.871], [0.353, 2.418, 8.368], [10.269, 0.332, 6.874], [8.254, 7.881, 8.695], [9.38, 2.874, 10.511], [8.756, 3.938, 8.13], [3.432, 5.638, 8.578], [9.342, 2.672, 8.961], [3.862, 3.049, 10.232], [1.392, 6.49, 13.248], [6.494, 2.541, 10.915], [4.294, 8.185, 11.128], [5.39, 4.81, 11.008], [2.766, 0.81, 13.206], [1.561, 6.553, 10.411], [0.407, 1.832, 6.829], [3.043, 1.366, 8.547], [9.001, 9.326, 8.678], [4.945, 4.82, 6.448], [0.233, 7.231, 5.779], [10.436, 5.136, 11.57], [9.237, 6.753, 6.218], [3.572, 8.006, 9.726], [8.638, 3.799, 6.503], [2.546, 6.866, 9.203], [3.883, 5.871, 7.023], [1.753, 7.31, 6.305], [1.432, 5.759, 11.824], [7.145, 2.602, 12.416], [1.756, 1.648, 11.055], [9.83, 2.774, 6.002], [2.514, 5.866, 6.128], [5.71, 3.415, 8.476], [0.317, 2.913, 12.674], [1.16, 1.384, 12.65], [7.04, 8.724, 6.302], [4.732, 5.14, 13.693], [3.897, 0.571, 15.838], [8.46, 1.379, 8.483], [5.404, 3.441, 10.084], [0.019, 0.245, 12.259], [4.424, 7.41, 7.048], [7.28, 8.309, 11.311], [5.634, 8.903, 5.497], [4.282, 5.248, 12.133], [9.734, 3.729, 11.8], [9.16, 6.843, 7.841], [8.917, 5.226, 5.79], [3.099, 1.635, 10.157], [7.956, 7.352, 10.183], [3.354, 1.25, 6.979], [6.888, 8.104, 7.823], [3.842, 5.308, 16.589], [7.098, 3.296, 6.206], [4.581, 2.198, 6.467], [8.854, 0.055, 7.633], [0.84, 1.442, 14.389], [5.792, 8.706, 10.826], [1.863, 7.658, 7.925], [7.12, 7.597, 12.758], [4.258, 6.845, 12.0], [4.046, 0.086, 12.434], [8.114, 7.74, 5.555], [9.007, 1.597, 24.215], [4.279, 10.064, 20.172], [1.386, 8.849, 14.439], [6.198, 1.594, 24.265], [9.008, 5.099, 24.212], [8.031, 8.641, 20.583], [1.268, 3.346, 22.453], [3.763, 8.595, 24.216], [2.584, 8.618, 20.617], [2.671, 5.049, 20.677], [9.071, 3.579, 20.119], [10.302, 10.344, 23.841], [3.191, 10.045, 18.5], [1.498, 1.578, 18.734], [3.758, 1.602, 24.211], [2.663, 3.544, 14.824], [7.636, 1.596, 22.742], [8.051, 1.523, 20.555], [3.799, 6.845, 22.256], [5.136, 1.729, 20.058], [9.014, 8.597, 24.215], [1.382, 6.049, 15.907], [1.204, 0.375, 17.069], [3.755, 5.099, 24.216], [6.197, 5.095, 24.266], [3.793, 3.352, 22.256], [6.634, 9.162, 14.328], [5.052, 6.846, 23.842], [3.628, 6.889, 20.188], [2.387, 5.097, 22.74], [3.837, 3.345, 20.171], [9.087, 6.716, 20.142], [4.594, 9.466, 16.917], [6.518, 3.346, 22.452], [10.305, 6.846, 23.837], [6.55, 9.983, 16.108], [8.448, 10.482, 18.374], [4.832, 5.144, 19.473], [10.305, 8.398, 16.809], [9.044, 3.345, 22.258], [2.027, 0.065, 15.305], [2.142, 5.116, 17.628], [7.635, 5.096, 22.741], [1.328, 8.855, 18.283], [9.047, 10.344, 22.258], [0.949, 5.096, 24.263], [2.275, 6.917, 18.575], [9.308, 10.19, 20.155], [0.948, 1.595, 24.269], [6.204, 8.597, 24.267], [6.522, 10.345, 22.45], [5.048, 3.346, 23.839], [6.54, 4.817, 15.773], [5.447, 10.461, 13.228], [6.523, 6.847, 22.455], [5.055, 10.344, 23.84], [1.271, 10.346, 22.453], [3.798, 10.343, 22.259], [10.204, 8.232, 19.396], [9.048, 6.847, 22.255], [2.758, 3.286, 18.451], [2.39, 8.597, 22.742], [2.384, 1.596, 22.742], [7.723, 3.541, 18.583], [5.449, 2.976, 17.308], [1.274, 6.848, 22.448], [4.894, 8.219, 14.893], [10.298, 3.345, 23.842], [9.369, 5.456, 14.526], [7.64, 8.596, 22.743], [0.955, 8.594, 24.265], [5.065, 8.263, 20.2], [5.705, 7.636, 17.458], [10.164, 7.678, 14.9], [2.739, 4.756, 11.891], [0.591, 3.834, 14.974], [5.717, 10.148, 18.546], [8.705, 9.652, 13.961], [7.766, 7.576, 15.326], [6.165, 2.914, 13.63], [0.701, 3.747, 16.963], [4.669, 3.258, 15.376], [7.653, 8.573, 17.61], [6.773, 1.575, 18.591], [6.266, 5.285, 17.923], [8.239, 3.916, 12.474], [2.78, 8.579, 16.491], [3.146, 6.976, 14.898], [2.563, 1.696, 20.544], [0.735, 10.384, 19.567], [7.291, 5.648, 14.088], [7.778, 5.157, 20.687], [10.358, 2.324, 19.307], [8.148, 1.378, 12.678], [8.023, 6.586, 18.38], [10.252, 5.159, 19.771]]}, "run_times": ["melt and quench of 2 cells with the learned potential PET-MAD, 64 runs (168 atoms): 2,114 to 5,692 s each on 4 vCPUs (AMD EPYC, Intel Xeon).", "r²SCAN relaxation, 128 runs (168 atoms): 595 to 18,327 s each on 16 vCPUs (AMD EPYC, Intel Xeon).", "HSE06 single point, 4 runs (168 atoms): 548 to 1,435 s each on 16 vCPUs (AMD EPYC, Intel Xeon)."]}